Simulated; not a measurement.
{"material": "rutile TiO₂ with 2 Ga for Ti and 1 Mo for Ti in 8 formula units, in the lowest arrangement found, stress-free", "wanted": "its energy against competing phases", "series": ["rutile TiO₂ with 2 Ga for Ti in 8 formula units, made neutral, in the lowest arrangement found, stress-free: what makes it neutral changes", "rutile TiO₂ with 2 M for Ti and 1 Mo for Ti in 8 formula units, in the lowest arrangement found, stress-free: M changes", "rutile TiO₂ with n times 2 Ga for Ti and 1 Mo for Ti, in the lowest arrangement found, stress-free: the share changes", "rutile TiO₂ with 2 Ga for Ti and 1 M for Ti in 8 formula units, in the lowest arrangement found, stress-free: M changes"], "method": "Plane-wave PAW DFT in VASP 6.6.1 (a patched build, r10), at 0 K and without spin, in a neutral periodic cell, Ti₅Ga₂MoO₁₆. It has a cutoff of 600 eV, mostly the GW potentials, a correction for Pulay stress, and 16 k-points, moved a quarter of a step off Γ. The learned potential PET-MAD relaxed all 12 distinct arrangements of the added and missing atoms. It then searched for distortions from 202 shaken starts, and PBEsol relaxed its lowest 6 minima and went on from the lowest. The arrangements had two searches, of which the second and longer favoured symmetric ones, and replaced the first only if PBEsol put it 3 meV per formula unit lower. As the cell repeats, its added Mo and Ga atoms form endless rows of sites under 4.7 Å apart. Each functional relaxed the atoms and the lattice itself, and went on downhill wherever a vibration at Γ was unstable, alone or with a strain, whose stiffness was taken from the learned potential. So only distortions with this cell's period were tried. Each other phase has its own search and relaxations, in a cell and on a k-mesh of its own. The α-PbO₂-type cell had no test of its vibrations in DFT. HSE06's energies are for the r²SCAN+rVV10 structures, as PBEsol's on a fine k-mesh plus the hybrid's change from it on a coarse one.", "definitions": "A formula unit is that of the undoped host, TiO₂, with its share of any added or missing atoms. Energies have no zero-point or thermal part, and no surfaces. A cell's framework is the bonds of the cations on Ti's sites, up to 1.3 times each one's mean length. The cell counts as its phase while it keeps most of the ideal framework's bonds, gains few others, and keeps roughly its shape, so it may be tilted, distorted, or rebuilt around a dopant. Coordinations are Hoppe's effective ones.", "known_errors": ["Against measurements, where the first method is judged by marks that were set beforehand.", "The enthalpy from undoped rutile to anatase, brookite and α-PbO₂-type TiO₂, in r²SCAN+rVV10, PBEsol, the LDA and HSE06: 3 changes are off by 169%, 287%, 240% and 305% of their mean size (mark 50%); the sign is right in 0, 0, 0 and 0 of 3 (mark 100%). That misses.", "Every method here puts undoped anatase, brookite and α-PbO₂-type TiO₂ below rutile, though all three are measured to lie above it.", "In four cases, finer k-meshes moved these energies by up to 1.5 meV per formula unit (6% of that difference), and HSE06's by up to 4 meV (1% of that one).", "A doped cell is one arrangement, and not an average over them. So the arrangement, and the cell's shape, can decide the sign of a change, and of a trend with the share.", "The learned potential slightly favours polar forms. Of the first 135 cells that were searched again from another seed, two ended lower, by 1 and 4 meV per formula unit. "], "the anatase phase's energy over the rutile one's, in meV per formula unit": {"r²SCAN+rVV10": 42.1, "PBEsol": -15.8, "LDA": 13.2, "HSE06": -44.4, "methods_agree_on_the_sign": "no"}, "the α-PbO₂-type phase's energy over the rutile one's, in meV per formula unit": {"r²SCAN+rVV10": -42.7, "PBEsol": -35.1, "LDA": -41.2, "HSE06": -22.6, "methods_agree_on_the_sign": "yes"}, "changes": {"from": "rutile TiO₂, stress-free", "the anatase phase's energy over the rutile one's, in meV per formula unit": {"r²SCAN+rVV10": 46.4, "PBEsol": 47.0, "LDA": 47.8, "HSE06": 46.9, "methods_agree_on_the_sign": "yes"}, "the α-PbO₂-type phase's energy over the rutile one's, in meV per formula unit": {"r²SCAN+rVV10": -16.1, "PBEsol": -12.7, "LDA": -12.7, "HSE06": -16.4, "methods_agree_on_the_sign": "yes"}}, "each_phase_in_r²SCAN+rVV10": {"rutile": {"space_group": "Imm2", "a_b_c_A": [4.593, 4.593, 2.966], "volume_per_formula_unit_A3": 31.27, "mean_bond_A_and_coordination": {"Ti": [1.937, 5.6], "Mo": [1.881, 5.3], "Ga": [1.983, 6.0]}, "framework's_bonds": {"ideal": 48, "lost": 0, "new": 0}, "largest_shift_from_an_ideal_site_A": 0.23, "HSE06_gap_eV": 3.06}, "anatase": {"space_group": "Cm", "a_b_c_A": [3.776, 3.76, 9.649], "volume_per_formula_unit_A3": 34.24, "mean_bond_A_and_coordination": {"Ti": [1.943, 5.9], "Ga": [1.969, 5.9], "Mo": [1.901, 5.9]}, "framework's_bonds": {"ideal": 48, "lost": 0, "new": 0}, "largest_shift_from_an_ideal_site_A": 0.09, "HSE06_gap_eV": 3.66}, "α-PbO₂-type": {"space_group": "C2", "a_b_c_A": [4.544, 5.538, 4.88], "volume_per_formula_unit_A3": 30.7, "mean_bond_A_and_coordination": {"Ti": [1.926, 5.2], "Mo": [1.867, 5.0], "Ga": [1.974, 5.8]}, "framework's_bonds": {"ideal": 48, "lost": 0, "new": 0}, "largest_shift_from_an_ideal_site_A": 0.21, "HSE06_gap_eV": 3.59}}, "run_times": ["a search with the learned potential PET-MAD, 3 runs (24 atoms): 67 to 86 s each on 16 vCPUs (Intel Xeon).", "a search with the learned potential PET-MAD, 3 runs (24 atoms): 121 to 128 s each on 32 vCPUs (Intel Xeon).", "PBEsol relaxation in VASP, 17 runs (24 atoms): 53 to 540 s each on 16 vCPUs (AMD EPYC, Intel Xeon).", "PBEsol forces on displaced atoms in VASP, 8 runs (24 atoms): 618 to 1,255 s each on 16 vCPUs (AMD EPYC, Intel Xeon).", "r²SCAN+rVV10 relaxation in VASP, 3 runs (24 atoms): 472 to 2,018 s each on 16 vCPUs (AMD EPYC).", "PBEsol permittivity and Born charges by perturbation theory in VASP, 3 runs (24 atoms): 698 to 959 s each on 16 vCPUs (AMD EPYC).", "r²SCAN+rVV10 forces on displaced atoms in VASP, 7 runs (24 atoms): 530 to 1,721 s each on 16 vCPUs (AMD EPYC, Intel Xeon).", "r²SCAN+rVV10 forces on a crystal that slides across the grid in VASP, 3 runs (24 atoms): 326 to 1,509 s each on 16 vCPUs (AMD EPYC).", "r²SCAN+rVV10 relaxation under constant forces in VASP, 2 runs (24 atoms): 1,504 to 1,612 s each on 16 vCPUs (AMD EPYC).", "r²SCAN+rVV10 levels on a fine mesh in VASP (24 atoms): 698 s on 16 vCPUs (AMD EPYC).", "PBEsol relaxation under constant forces in VASP, 2 runs (24 atoms): 408 to 481 s each on 16 vCPUs (AMD EPYC).", "PBEsol levels on a fine mesh in VASP, 4 runs (24 atoms): 220 to 278 s each on 16 vCPUs (AMD EPYC).", "LDA relaxation in VASP, 3 runs (24 atoms): 65 to 372 s each on 16 vCPUs (AMD EPYC).", "LDA forces on displaced atoms in VASP, 7 runs (24 atoms): 85 to 1,038 s each on 16 vCPUs (AMD EPYC, Intel Xeon).", "LDA permittivity and Born charges by perturbation theory in VASP (24 atoms): 759 s on 16 vCPUs (Intel Xeon).", "LDA relaxation under constant forces in VASP, 2 runs (24 atoms): 389 to 422 s each on 16 vCPUs (AMD EPYC).", "LDA levels on a fine mesh in VASP (24 atoms): 257 s on 16 vCPUs (AMD EPYC).", "HSE06 single point in VASP, 3 runs (24 atoms): 586 to 729 s each on 32 vCPUs (AMD EPYC, Intel Xeon).", "dielectric-dependent hybrid single point in VASP (24 atoms): 576 s on 32 vCPUs (AMD EPYC)."]}